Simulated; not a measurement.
{"material": "A free film of tetragonal (P4₂/nmc) HfO2 with (110) faces, 6 layers of cations thick, at its crystal's own lattice, with 4 × (H2O taken up) on each face of the cell", "series": ["A free film of tetragonal (P4₂/nmc) HfO2 with (110) faces, 6 layers of cations thick, at its crystal's own lattice, with both faces ended alike. What changes is the ending.", "A free film of HfO2 with faces that come from the fluorite cube's {100}, 6 layers of cations thick, at its crystal's own lattice, with 4 × (H2O taken up) on each face of the cell. What changes is the phase and its face.", "A free film of tetragonal (P4₂/nmc) HfO2 with (110) faces, 6 layers of cations thick, at its crystal's own lattice, with n × (H2O taken up) on each face of the cell. What changes is the number n.", "A free film of a compound in the phase tetragonal (P4₂/nmc) with (110) faces, 6 layers of cations thick, at its crystal's own lattice, with 4 × (H2O taken up) on each face of the cell. What changes is the compound."], "method": "Plane-wave PAW DFT in VASP 6.6.1, with static nuclei and a 600 eV cutoff, on a neutral periodic film of Hf12O32H16 with 14 Å of vacuum and a dipole correction. It was cut from the crystal's r²SCAN+rVV10 structure (indexed on a cell of 3.565, 3.565 and 5.157 Å at 90.0°, 90.0° and 90.0°), with a face of 5.042 × 5.157 Å at 90.0°. Energies are on a 2×2 k-mesh that is shifted off Γ. Levels are on a 2×2 one with Γ, which can miss a band's edge, and so are HSE06's energies, as differences from r²SCAN+rVV10's. One-shot HSE06 is HSE06's energy and levels on r²SCAN+rVV10's orbitals, without self-consistency. There is no vibrational energy, substrate or electrode. The learned potential PET-MAD, with an electrostatic term of ours, relaxed 723 arrangements of a face on 1 cut of the crystal, with the inside held, and then 48 whole films. It also relaxed 1 start made from the forms that like films take at another thickness or strain, in a smaller cell or in a like compound. With steps from PET-MAD, r²SCAN+rVV10 relaxed 3 structures, and this is the lowest that keeps the phase. The others ended +0.02 and +0.04 eV from it. No larger cell was searched, and no other phase unless this film or a like one fell into it. Every atom was free, with no symmetry. The other functionals' values are single points on that structure and on its crystal's. By our own marks, a film keeps its phase if at most a twentieth of its middle layers' bonds break, as few are new, and as vectors they lie within 0.3 Å of the crystal's on average, and keep 40% of the differences between their lengths. A bond that moves by over 1.2 Å counts as broken.", "known_errors": ["r²SCAN+rVV10's adsorption energies of water, with no vibrations, against 10 heats measured on oxides' powders: 39% off on average (our mark is 25%), and 10 are too large in size; the changes between them are 59% off (mark 50%), and 26 of 33 go the right way. This missed our marks.", "r²SCAN+rVV10's adsorption energies of water and ammonia, with no vibrations, against 6 from thermal desorption off single faces of TiO2 and MgO: 24% off on average (our mark is 25%), and 5 are too large in size; the changes between them are 40% off (mark 50%), and 6 of 6 go the right way. This met our marks.", "r²SCAN+rVV10's surface energies with water, against 7 measured on powders: 62% off on average (our mark is 25%), and 0 are too large in size; the changes between them are 92% off (mark 50%), and 13 of 17 go the right way. This missed our marks.", "The crystals' ionisation energies in HSE06, one-shot or self-consistent, against 9 from photoemission on oxides and GaN: 7% off on average (our mark is 10%), and 3 are too large in size; the changes between them are 71% off (mark 50%), and 24 of 27 go the right way. This missed our marks.", "A search with twice the effort, from another seed, found a lower form, by over 0.02 J/m², in 3 of 34 films with an ending or moved ions that keep their phase. The largest gain was 0.09 J/m², or 8% of their mean surface energy.", "The records give the forms so found, but a film with no such start may have missed as much.", "With hydrogen on the faces, the levels depend on which of several nearly tied arrangements is lowest. In 33 of our first 94 watered films with several forms, those within 0.1 eV of each other differed by over 0.5 eV in the vacuum's step, and by up to 1.9 eV, or 30% of an ionisation energy.", "In PBEsol, Quantum ESPRESSO's energies for each area differ from VASP's by 1.1% on average, in 82 of our bare films.", "On average over the 348 of our bare HfO2 films that had both, one-shot HSE06 differs from self-consistent HSE06 by 0.3% in the energy for each area, +0.05 eV (+0.6%) in the ionisation energy and +0.13 eV (+2.5%) in the gap.", "Another code, our DFT code, with its own PAW files, puts the polar, antipolar and tetragonal crystals' r²SCAN+rVV10 energies over the monoclinic's within 2.1 meV per cation of VASP's, and within 3.5%."], "doubts": ["Some of these results are doubtful; see the notes after them."], "thickness_at_the_crystal's_density_nm": 1.51, "r²SCAN+rVV10_phase": "Of the 48 bonds that its middle has as cut, it has broken 0, and it has made 0 new. As vectors they lie 0.02 Å from the crystal's, and have 99% of the differences between their lengths. The coordination there is 6.9. So it keeps its phase.", "energies": {"about": "The film's energy over that of its crystal and the gases, for the area of its two faces, so it's their mean. The cell takes up 8 H2O, as free molecules at 0 K.", "surface_energy_J_per_m2": {"r²SCAN+rVV10": -1.191, "r²SCAN": -1.089, "PBEsol": -1.216, "LDA": -1.925, "one-shot HSE06": -0.794, "HSE06": -0.806}, "the_compound's_usual_phase": "monoclinic (P2₁/c)", "the_film's_energy_over_that_phase's_crystal_and_the_gases_meV_per_cation": {"r²SCAN+rVV10": -194.5, "r²SCAN": -147.0, "PBEsol": -194.0, "LDA": -406.2, "one-shot HSE06": -59.2, "HSE06": -63.2}, "its_own_crystal's_part_of_that_meV_per_cation": {"r²SCAN+rVV10": 127.8, "r²SCAN": 147.5, "PBEsol": 134.8, "LDA": 114.6, "one-shot HSE06": 155.5, "HSE06": 154.7}, "coverage": "15.38 × (H2O taken up) per nm²", "energy_of_the_change_from_the_bare_film_eV": {"for": "each (H2O taken up)", "r²SCAN+rVV10": -1.411, "r²SCAN": -1.253, "PBEsol": -1.274, "LDA": -1.695, "one-shot HSE06": -1.079, "HSE06": -1.082, "methods_agree_on_the_sign": "yes"}}, "r²SCAN+rVV10_stress": {"about": "The film's stress beyond its crystal's, as the mean of its two faces. It's positive where a face would shrink, and x is along the cell's first axis.", "surface_stress_N_per_m": {"xx": -0.86, "yy": 0.5, "xy": 0.16}}, "levels_eV": {"the_top's_vacuum_over_the_bottom's": {"r²SCAN+rVV10": 0.01, "r²SCAN": 0.01, "PBEsol": 0.01, "LDA": 0.01, "HSE06": 0.01}, "about_the_edges": "Against the vacuum beside each face. The film's own edges are its last filled and first empty levels, wherever in the film they lie. The crystal's edges are those of the bulk, placed by the mean potential at the middle layers' cations, so they leave out surface states and confinement.", "the_film's_own_edges": {"r²SCAN+rVV10": {"top": {"ionisation_energy": 6.52, "electron_affinity": 1.35}, "bottom": {"ionisation_energy": 6.52, "electron_affinity": 1.34}, "gap": 5.17}, "one-shot HSE06": {"top": {"ionisation_energy": 7.3, "electron_affinity": 1.12}, "bottom": {"ionisation_energy": 7.29, "electron_affinity": 1.11}, "gap": 6.18}, "HSE06": {"top": {"ionisation_energy": 7.3, "electron_affinity": 1.21}, "bottom": {"ionisation_energy": 7.29, "electron_affinity": 1.2}, "gap": 6.09}}, "the_crystal's_edges": {"r²SCAN+rVV10": {"top": {"ionisation_energy": 6.62, "electron_affinity": 1.45}, "bottom": {"ionisation_energy": 6.61, "electron_affinity": 1.44}, "gap": 5.17}, "one-shot HSE06": {"top": {"ionisation_energy": 7.33, "electron_affinity": 0.98}, "bottom": {"ionisation_energy": 7.32, "electron_affinity": 0.98}, "gap": 6.34}, "HSE06": {"top": {"ionisation_energy": 7.35, "electron_affinity": 1.11}, "bottom": {"ionisation_energy": 7.35, "electron_affinity": 1.1}, "gap": 6.24}}, "change_in_the_crystal's_ionisation_energy_from_the_bare_film_as_the_faces'_mean": {"r²SCAN+rVV10": -1.69, "one-shot HSE06": -1.69, "HSE06": -1.69, "methods_agree_on_the_sign": "yes"}}, "r²SCAN+rVV10_structure": {"about": "Coordinations are Hoppe's effective ones, with their weighted bond lengths. An anion's charge is Bader's, with its hydrogens'. A face's anions are those down to 1.2 Å under its outer layer of cations.", "space_group_within_0.05_A": "Pc", "its_cut_leaves_two_like_faces": true, "the_crystal": {"coordination": 6.8, "bond_A": 2.143, "bader_charge_e": 2.67, "anions": ["8 O on 4 cations at 2.21 Å, -1.33 e"]}, "layers_of_cations_from_the_top": {"coordination": [7.8, 6.3, 6.9, 6.9, 6.3, 7.8], "bond_A": [2.186, 2.122, 2.148, 2.148, 2.122, 2.186], "bader_charge_e": [2.7, 2.66, 2.67, 2.67, 2.66, 2.7]}, "spacings_between_them_A": [2.522, 2.514, 2.524, 2.514, 2.522], "their_changes_from_the_crystal's_percent": [0.0, -0.3, 0.1, -0.3, 0.0], "each_face's_anions_and_any_foreign_ones_inside": {"top": ["1 O on 4 cations at 2.22 Å, -1.33 e", "4 OH on 2 cations at 2.20 Å, -0.68 e", "2 OH2 on 0 cations, -0.00 e"], "bottom": ["1 O on 4 cations at 2.21 Å, -1.33 e", "4 OH on 2 cations at 2.20 Å, -0.68 e", "2 OH2 on 0 cations, -0.00 e"]}, "cell_A": [[5.042, 0.0, 0.0], [0.0, 5.157, 0.0], [0.0, 0.0, 34.6]], "fractional_positions": {"H": "0.8994 0.6870 0.7971; 0.5854 0.6778 0.7965; 0.2607 0.0124 0.7858; 0.2326 0.7684 0.7606; 0.7929 0.3292 0.7431; 0.7177 0.7645 0.7416; 0.4591 0.0410 0.7186; 0.0447 0.5346 0.7177; 0.0452 0.0345 0.2823; 0.4596 0.5409 0.2814; 0.7183 0.2642 0.2584; 0.7935 0.8291 0.2569; 0.2332 0.2680 0.2393; 0.2612 0.5115 0.2140; 0.5860 0.1766 0.2035; 0.9001 0.1857 0.2029", "O": "0.2477 0.8264 0.7881; 0.7463 0.5935 0.7871; 0.8172 0.3267 0.7154; 0.6820 0.8248 0.7152; 0.1829 0.6715 0.7152; 0.3169 0.1718 0.7146; 0.7301 0.2065 0.6475; 0.7668 0.7072 0.6463; 0.2686 0.7962 0.6462; 0.2294 0.2963 0.6457; 0.7538 0.3008 0.5732; 0.2474 0.7054 0.5726; 0.7471 0.8012 0.5725; 0.2558 0.2051 0.5724; 0.7502 0.2037 0.5003; 0.2508 0.8013 0.5001; 0.2509 0.3013 0.4999; 0.7501 0.7037 0.4997; 0.2561 0.7050 0.4276; 0.7472 0.3010 0.4274; 0.2474 0.2053 0.4274; 0.7541 0.8006 0.4268; 0.2298 0.7961 0.3542; 0.2691 0.2960 0.3538; 0.7673 0.2071 0.3536; 0.7305 0.7064 0.3526; 0.3174 0.6717 0.2854; 0.1834 0.1714 0.2848; 0.6825 0.3246 0.2848; 0.8178 0.8266 0.2846; 0.7470 0.0924 0.2129; 0.2484 0.3255 0.2119", "Hf": "0.0041 0.0001 0.6823; 0.4966 0.4981 0.6817; 0.5018 0.0035 0.6093; 0.0002 0.5056 0.6090; 0.0020 0.0030 0.5365; 0.5011 0.5021 0.5365; 0.5012 0.0021 0.4635; 0.0020 0.5030 0.4635; 0.0004 0.0054 0.3910; 0.5019 0.5034 0.3907; 0.4971 0.9980 0.3183; 0.0046 0.5000 0.3177"}}, "notes_on_the_results": {"doubts": ["Some of its molecules are on no cation, and can turn at little cost, so its levels and the vacuum's step are those of just one of many nearly tied arrangements.", "The bare film keeps this phase only while its symmetry is held, and the ending's energy counts from that held film."]}, "run_times": ["a crystal's r²SCAN+rVV10 relaxation in VASP, with steps from PET-MAD (12 atoms): 264 s on 8 vCPUs (AMD EPYC).", "a search of the faces with the learned potential PET-MAD, 5 runs (36 to 60 atoms): 266 to 654 s each on 16 vCPUs (AMD EPYC, Intel Xeon).", "a film's r²SCAN+rVV10 relaxation in VASP, with steps from PET-MAD, 17 runs (36 to 60 atoms): 452 to 2,230 s each on 16 vCPUs (AMD EPYC, Intel Xeon).", "relaxations with the learned potential PET-MAD, 5 runs (36 to 60 atoms): 31 to 121 s each on 8 vCPUs (AMD EPYC, Intel Xeon).", "a film's single points in VASP, in r²SCAN+rVV10, r²SCAN, PBEsol and the LDA, with Bader's charges by critic2, 2 runs (36 to 60 atoms): 549 to 1,045 s each on 16 vCPUs (AMD EPYC).", "a film's one-shot HSE06 single point in VASP, after one in r²SCAN+rVV10, 2 runs (36 to 60 atoms): 351 to 677 s each on 16 vCPUs (AMD EPYC).", "a film's HSE06 single point in VASP, after one in r²SCAN+rVV10, 2 runs (36 to 60 atoms): 1,329 to 2,364 s each on 32 vCPUs (AMD EPYC, Intel Xeon).", "a crystal's single points in VASP, in r²SCAN+rVV10, r²SCAN, PBEsol and the LDA, with Bader's charges by critic2, 2 runs (12 atoms): 212 to 288 s each on 8 vCPUs (AMD EPYC).", "a crystal's one-shot HSE06 single point in VASP, after one in r²SCAN+rVV10, 3 runs (12 atoms): 132 to 157 s each on 8 vCPUs (AMD EPYC).", "a crystal's HSE06 single point in VASP, after one in r²SCAN+rVV10 (12 atoms): 391 s on 16 vCPUs (Intel Xeon).", "a crystal's HSE06 single point in VASP, after one in r²SCAN+rVV10, 2 runs (12 atoms): 583 to 947 s each on 32 vCPUs (AMD EPYC).", "a crystal's r²SCAN+rVV10 relaxation in VASP, with steps from PET-MAD (12 atoms): 473 s on 16 vCPUs (AMD EPYC).", "a crystal's single points in VASP, in r²SCAN+rVV10, r²SCAN, PBEsol and the LDA, with Bader's charges by critic2 (12 atoms): 176 s on 16 vCPUs (AMD EPYC).", "a molecule's r²SCAN+rVV10 relaxation in VASP, and its single points in the other functionals (3 atoms): 457 s on 16 vCPUs (AMD EPYC)."]}